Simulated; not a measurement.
{"formula": "FeSiO3", "space_group": "Pbca", "property": "the elastic constants, and the bulk, shear and Young's moduli", "method": {"name": "small strains, starting from the crystal as relaxed in revPBE+D3", "program": "our DFT code", "run_in": "revPBE+D3", "as_run": ["Our DFT code strained the relaxed crystal, in revPBE+D3."], "in_general": "The cell is strained slightly along each independent direction, its atoms are relaxed, and the elastic constants are read from the stresses, in the ground state's own method and magnetic order. The moduli are Hill's means for a dense polycrystal at 0 K. They say how a perfect crystal gives at first, and nothing of when it yields or breaks. Our DFT code, VASP or ABINIT gives the forces and stresses, and our own scripts fit the constants to them. Outside our DFT code they also relax the atoms, and they correct VASP's stress for its cutoff."}, "notes": ["Our DFT code strained the relaxed crystal, in revPBE+D3."], "caution": "Some of these results are doubtful; see the notes after them.", "values": {"bulk_modulus_in_GPa": null, "shear_modulus_in_GPa": null, "Young's_modulus_in_GPa": null}, "structure": {"cell": {"a": 5.321, "b": 19.127, "c": 8.92}, "sites": [["Fe", "8c", 0.0801, 0.1244, 0.165], ["Fe", "8c", 0.0991, 0.1231, 0.4668], ["Si", "8c", 0.0889, 0.7224, 0.6621], ["Si", "8c", 0.2131, 0.0337, 0.8359], ["O", "8c", 0.099, 0.6916, 0.1615], ["O", "8c", 0.1223, 0.688, 0.4971], ["O", "8c", 0.0756, 0.5579, 0.7093], ["O", "8c", 0.1757, 0.1951, 0.7657], ["O", "8c", 0.2081, 0.5696, 0.9939], ["O", "8c", 0.2128, 0.5521, 0.3413]], "relaxed_in": "revPBE+D3", "starting_structure": "a measured one from the Crystallography Open Database"}, "notes_on_the_results": {"notes": ["Stiffness: no reliable result. A strained cell lies 0.6 meV per atom lower than it would if its stress were linear in the strain, so the stresses give no reliable elastic constants. That can happen where a strain lets an open shell's orbitals or spins settle into another state, or where the crystal is near an instability.", "A linear fit to the stresses all the same gives, in GPa, C₁₁ = 177, C₁₂ = 72.4, C₁₃ = 107, C₂₂ = 188, C₂₃ = 121, C₃₃ = 190, C₄₄ = 43.4, C₅₅ = 56.2, C₆₆ = 39.2 (atoms relaxed under strains of about 1%, x along a and y in the plane of a and b). Hill's mean of those gives a bulk modulus of 127 GPa and a shear modulus of 43.3 GPa. These numbers may be far off, and don't count as results."], "on_the_method": {"caveats": ["D3's coefficients change steeply with this crystal's size, which may have given it a false cell, energy, modulus or magnetic order."]}}, "run_times": {"this_calculation": ["Our DFT code, revPBE+D3 relaxation in a fixed cell for the elastic constants, unconverged, 6 runs (80 atoms, 135 k-points, spin-polarised, 30 steps): 4.6 to 15 h each on 16 vCPUs, summing to 52 h.", "Our DFT code, revPBE+D3 single point for the elastic constants, 7 runs (80 atoms, 135 k-points, spin-polarised): 9.9 to 61 min each on 16 vCPUs, summing to 3.9 h.", "Our DFT code, revPBE+D3 relaxation in a fixed cell for the elastic constants (80 atoms, 135 k-points, spin-polarised, 24 steps): 1.9 h on 16 vCPUs (AMD EPYC).", "Together these used 927 vCPU-hours."]}}